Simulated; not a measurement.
{"fragment": "cyclo[CH2CHCHCHCH2CHCHCH]", "formula": "C8H10", "face": "θ-CuAl₂(001)", "about": "Part of a network of reactions for the thermal atomic layer deposition of CuAl2 on itself. The slab was cut from the crystal at rev-vdW-DF2's lattice (a = 6.044, c = 4.870 Å), and is 7.1 Å thick, with its lowest 55% of atoms held and Al outermost. In rev-vdW-DF2 it had the lowest surface energy of 29 endings of 9 low-index faces that aren't polar, each in its smallest cell, at chemical potentials midway between those of the film's equilibria with its two neighbouring solids. In rev-vdW-DF2's tests of this slab with Cl, CO and an adatom, a finer k-mesh than the energies' moved an energy of adsorption by up to 0.07 eV (5.8%), a wider cell (where the site was the same) by 0.02 eV (1.8%), and more held layers by 0.10 eV (8.0%), where the percentages are of those energies' mean size. The film is taken to be this form of the crystal, though it may grow in another, or be amorphous.", "method": "Plane-wave PAW DFT. rev-vdW-DF2 made the structures and vibrations, from starts that learned potentials proposed, and r²SCAN+rVV10, optB88-vdW and RPBE are single points on those structures. optB88-vdW is close kin to rev-vdW-DF2, so their agreement shows little, and RPBE has no dispersion, so it binds large fragments too weakly. A star marks what is adsorbed. Each fragment is alone in its cell on a clean face, where a film that grows is crowded and rough. Energies are electronic, with no zero-point energy unless they say so. The slab is Al64Cu24, with its lowest 48 atoms held, in a cell of 1.46 nm² by 25 Å, with a dipole correction. Its k-mesh is 3×3 for structures and 3×3 for energies, which are extrapolated from a Gaussian smearing of 0.2 eV. Each energy had a search for lower electronic states. rev-vdW-DF2's also tested for a magnet, and the other methods have spin only where it found one. Free molecules and solids were relaxed in rev-vdW-DF2 too, in cells and meshes of their own, and each method has one cutoff for them and the slab. Atoms count as bonded within 1.22 times the sum of their covalent radii plus 0.1 Å, and hollows of different stacking aren't told apart. Wavenumbers are with the slab held still, so by the reduced mass the stretch of a bond to one of its atoms is too low, by up to about half where that atom is much the lighter.", "search": "The learned potential PET-MAD relaxed 112 starts, which were made by docking it at random sites. It then tried 96 changes to the lowest. Another learned potential relaxed 144 more starts. DFT relaxed 4 of the proposed structures.", "known_errors": ["Against 9 binding energies of H, O and small molecules on Ru, Rh and Ir, derived from measurements, the mean absolute error was 0.33 eV (29% of the mean size) in rev-vdW-DF2, 0.49 (43%) in r²SCAN+rVV10, 0.33 (29%) in optB88-vdW and 0.29 (25%) in RPBE. In rev-vdW-DF2, all of them were too strong. RPBE's error is mostly that of NH₃ and two alkanes, which it binds too weakly or not at all. In rev-vdW-DF2, 7 differences between them of over 0.2 eV (0.61 on average) were 25% off, and 100% had the right sign. So rev-vdW-DF2 missed our pass mark (0.2 eV and 25%, with differences under 50% off and 85% right in sign). Trends between faces are barely tested. No measured case had a halogen, a precursor or a large ligand, or was on Mo or a compound.", "A random 75 early fragments were searched again, about three times as hard and from another seed. In rev-vdW-DF2 that found a state over 0.1 eV lower (3% of a mean formation energy) in 6 of them, by at most 0.8 eV. The larger ones among them had had about 50 to 65 starts on PET-MAD, where later ones have 112."], "first_starts_that_became_something_else_on_PET-MAD": {"[CH]1[CH][CH]2[CH2][CH]2[CH][CH][CH2]1*": 8, "[CH]1[CH][CH]2[CH2][CH][CH][CH]2[CH2]1*": 4, "[CH]1[CH2][CH][CH]2[CH][CH2][CH][CH]12*": 1, "[CH]1[CH][CH]2[CH2][CH][CH]2[CH][CH2]1*": 1}, "formation_energy_eV": {"reaction": "8 CH4(g) → cyclo[CH2CHCHCHCH2CHCHCH]* + 11 H2(g)", "rev-vdW-DF2": 7.5, "r²SCAN+rVV10": 8.57, "optB88-vdW": 7.36, "RPBE": 9.77, "range": "2.41 eV, 29% of their mean size (1.21 eV without RPBE)", "signs": "agree"}, "in_rev-vdW-DF2": {"bonded": "C to 1 Al (×4)", "bonds_to_the_slab_Å": {"C3–Al(s)": [2.17], "C8–Al(s)": [2.22], "C12–Al(s)": [2.17], "C17–Al(s)": [2.22]}, "own_bonds_Å": {"C1–C3": 1.42, "C3–C5": 1.53, "C5–C8": 1.53, "C8–C10": 1.41, "C10–C12": 1.42, "C12–C14": 1.53, "C1–C17": 1.41, "C14–C17": 1.53}, "bader_charge_e": -1.65, "bader_charges_e": {"C1": -0.08, "C3": -0.44, "C5": 0.06, "C8": -0.4, "C10": -0.08, "C12": -0.44, "C14": 0.06, "C17": -0.4}, "work_function_eV": {"clean": 4.06, "with_it": 3.56}, "largest_move_of_a_slab_atom_Å": 0.45, "wavenumbers_cm-1": "97 100 103 181 204 221 261 276 279 316 343 521 531 609 664 689 732 756 770 773 826 828 865 898 950 961 1006 1020 1083 1167 1206 1237 1246 1262 1303 1304 1351 1369 1390 1401 1403 1422 1480 1481 2866 2875 2942 2943 2953 2955 2967 2968 3015 3016", "poses_and_their_eV_above_it_on_the_structures_mesh": [["C to 1 Al (×4)", 0.0], ["C to 1 Al (×4)", 0.03], ["C to 1 Al (×4)", 0.24], ["C to 1 Al (×4)", 0.41]], "structure_Å": "C1 0.00 0.00 2.50; H2 -0.19 1.08 2.46; C3 1.39 -0.32 2.44; H4 1.99 0.57 2.68; C5 2.04 -1.56 3.04; H6 3.12 -1.37 3.02; H7 1.76 -1.61 4.11; C8 1.86 -2.96 2.46; H9 2.75 -3.58 2.69; C10 0.69 -3.74 2.50; H11 0.88 -4.82 2.46; C12 -0.70 -3.42 2.44; H13 -1.30 -4.31 2.68; C14 -1.35 -2.18 3.04; H15 -2.44 -2.37 3.02; H16 -1.08 -2.13 4.11; C17 -1.18 -0.77 2.46; H18 -2.06 -0.15 2.69; Al(s) 1.51 -0.03 0.29; Al(s) 2.26 -2.96 0.28; Al(s) -0.82 -3.71 0.29; Al(s) -1.57 -0.78 0.28"}, "run_times": ["a search for a fragment's poses with the learned potential PET-MAD (106 atoms): 591 s on 16 vCPUs (AMD EPYC).", "relaxations with a learned potential, and not DFT (106 atoms): 28 s on one shared H100.", "rev-vdW-DF2 relaxation of a slab, 5 runs (88 to 106 atoms): 45 to 1,043 s each on 16 vCPUs (AMD EPYC, Intel Xeon).", "rev-vdW-DF2 single point on a slab, with a search for lower electronic states, 3 runs (88 to 106 atoms): 29 to 608 s each on 16 vCPUs (AMD EPYC, Intel Xeon).", "r²SCAN+rVV10 single point on a slab, with a search for lower electronic states, 2 runs (88 to 106 atoms): 112 to 122 s each on 16 vCPUs (AMD EPYC).", "optB88-vdW single point on a slab, with a search for lower electronic states, 2 runs (88 to 106 atoms): 32 to 146 s each on 16 vCPUs (AMD EPYC, Intel Xeon).", "RPBE single point on a slab, with a search for lower electronic states, 2 runs (88 to 106 atoms): 34 to 42 s each on 16 vCPUs (AMD EPYC).", "rev-vdW-DF2 force constants of an adsorbate by finite differences in the DFT code, 3 runs (106 atoms): 787 to 3,919 s each on 16 vCPUs (AMD EPYC, Intel Xeon)."]}